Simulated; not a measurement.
{"series": "Core levels after adsorption of the methylaluminium chlorides on bare AlN(10-10)", "what_changes": "the number of Cl", "about": "These values are gathered from the members' own records, and the series may have further members that aren't given here. A pair of members is compared in the methods that have both. The methods disagree on it if two put it in opposite orders, each by more than any stated margin, and it's otherwise too close to tell if one is within that margin. Signs are counted likewise. A percentage is null where the mean size is within the margin. Agreement between methods doesn't show that they're right.", "quantities": [{"quantity": "Al 2p3/2 binding energy from the clean face's vacuum level, in eV", "methods_and_checks": ["Plane-wave PAW DFT in VASP 6.6.1, as the difference of total energies with and without a core hole, corrected on a surface for the hole's periodic images. Each functional takes the same structure, which r²SCAN+rVV10 in our DFT code relaxed, mostly from a learned potential's proposal. Each element's binding energies are tied to one measured line, so the functionals' agreement on their size shows little, and it's their changes between members that test them. The runs have a frozen core, and on our test molecules r²SCAN's 2p shifts of Al, Si, P and S were on average 6 to 7% larger than all-electron PySCF's, by up to 0.6 eV, and some metals' were off by as large a share or more. A small shift whose initial- and final-state parts nearly cancel can be off by a larger one. A member with unlike atoms of an element gives the sort that its note names. Unless the quantity names an element, that atom can be of another element from one member to the next, as the one that binds comes first. Outside metals each face has its own zero, its vacuum level, so a change of binding energy between faces includes that of their potentials, and spectra wouldn't show it as it stands. Members can differ in their site and coverage, and their own records have the known errors."], "members": [{"member": "AlMe3", "note": "2p3/2 of Al in AlMe3, bonded to 3 C, and to N of the surface; its sort is unchecked against measurements", "r²SCAN": 77.81, "HSE06": 77.73, "PBEsol": 77.72}, {"member": "AlMe2Cl", "note": "2p3/2 of Al in AlMe2Cl, bonded to 2 C and Cl, and to N of the surface; its sort is unchecked against measurements", "r²SCAN": 79.53, "HSE06": 79.52, "PBEsol": 79.36}, {"member": "AlCl3", "note": "2p3/2 of Al in AlCl3, bonded to 3 Cl, and to 2 N and Al of the surface; its sort is unchecked against measurements", "r²SCAN": 80.26, "HSE06": 80.2, "PBEsol": 80.0}], "agreement": {"margin": 0.1, "all methods": {"on_each_member's_sign": {"agree": 3, "disagree": 0}, "on_each_pair's_order": {"agree": 3, "disagree": 0}}, "HSE06 against r²SCAN": {"on_each_member's_sign": {"agree": 3, "disagree": 0}, "on_each_pair's_order": {"agree": 3, "disagree": 0}, "mean_difference": -0.05, "mean_absolute_difference_as_percent_of_the_mean_size": 0.1, "mean_absolute_difference_in_changes_between_members_as_percent_of_their_mean_size": 2.9}, "PBEsol against r²SCAN": {"on_each_member's_sign": {"agree": 3, "disagree": 0}, "on_each_pair's_order": {"agree": 3, "disagree": 0}, "mean_difference": -0.173, "mean_absolute_difference_as_percent_of_the_mean_size": 0.2, "mean_absolute_difference_in_changes_between_members_as_percent_of_their_mean_size": 6.9}}}, {"quantity": "shift of the named atom's line from the free molecule's, in eV", "methods_and_checks": ["Plane-wave PAW DFT in VASP 6.6.1, as the difference of total energies with and without a core hole, corrected on a surface for the hole's periodic images. Each functional takes the same structure, which r²SCAN+rVV10 in our DFT code relaxed, mostly from a learned potential's proposal. Each element's binding energies are tied to one measured line, so the functionals' agreement on their size shows little, and it's their changes between members that test them. The runs have a frozen core, and on our test molecules r²SCAN's 2p shifts of Al, Si, P and S were on average 6 to 7% larger than all-electron PySCF's, by up to 0.6 eV, and some metals' were off by as large a share or more. A small shift whose initial- and final-state parts nearly cancel can be off by a larger one. A member with unlike atoms of an element gives the sort that its note names. Unless the quantity names an element, that atom can be of another element from one member to the next, as the one that binds comes first. Outside metals each face has its own zero, its vacuum level, so a change of binding energy between faces includes that of their potentials, and spectra wouldn't show it as it stands. Members can differ in their site and coverage, and their own records have the known errors."], "members": [{"member": "AlMe3", "note": "2p3/2 of Al in AlMe3, bonded to 3 C, and to N of the surface; counted from free AlMe3's Al bonded to 3 C; its sort is unchecked against measurements", "r²SCAN": -1.53, "HSE06": -1.57, "PBEsol": -1.6}, {"member": "AlMe2Cl", "note": "2p3/2 of Al in AlMe2Cl, bonded to 2 C and Cl, and to N of the surface; counted from free AlMe2Cl's Al bonded to 2 C and Cl; its sort is unchecked against measurements", "r²SCAN": -0.92, "HSE06": -0.92, "PBEsol": -1.01}, {"member": "AlCl3", "note": "2p3/2 of Al in AlCl3, bonded to 3 Cl, and to 2 N and Al of the surface; counted from free AlCl3's Al bonded to 3 Cl; its sort is unchecked against measurements", "r²SCAN": -2.37, "HSE06": -2.44, "PBEsol": -2.41}], "agreement": {"margin": 0.1, "all methods": {"on_each_member's_sign": {"agree": 3, "disagree": 0}, "on_each_pair's_order": {"agree": 3, "disagree": 0}}, "HSE06 against r²SCAN": {"on_each_member's_sign": {"agree": 3, "disagree": 0}, "on_each_pair's_order": {"agree": 3, "disagree": 0}, "mean_difference": -0.0367, "mean_absolute_difference_as_percent_of_the_mean_size": 2.3, "mean_absolute_difference_in_changes_between_members_as_percent_of_their_mean_size": 4.8}, "PBEsol against r²SCAN": {"on_each_member's_sign": {"agree": 3, "disagree": 0}, "on_each_pair's_order": {"agree": 3, "disagree": 0}, "mean_difference": -0.0667, "mean_absolute_difference_as_percent_of_the_mean_size": 4.1, "mean_absolute_difference_in_changes_between_members_as_percent_of_their_mean_size": 3.4}}}, {"quantity": "C 1s binding energy from the clean face's vacuum level, in eV", "methods_and_checks": ["Plane-wave PAW DFT in VASP 6.6.1, as the difference of total energies with and without a core hole, corrected on a surface for the hole's periodic images. Each functional takes the same structure, which r²SCAN+rVV10 in our DFT code relaxed, mostly from a learned potential's proposal. Each element's binding energies are tied to one measured line, so the functionals' agreement on their size shows little, and it's their changes between members that test them. The runs have a frozen core, and on our test molecules r²SCAN's 2p shifts of Al, Si, P and S were on average 6 to 7% larger than all-electron PySCF's, by up to 0.6 eV, and some metals' were off by as large a share or more. A small shift whose initial- and final-state parts nearly cancel can be off by a larger one. A member with unlike atoms of an element gives the sort that its note names. Unless the quantity names an element, that atom can be of another element from one member to the next, as the one that binds comes first. Outside metals each face has its own zero, its vacuum level, so a change of binding energy between faces includes that of their potentials, and spectra wouldn't show it as it stands. Members can differ in their site and coverage, and their own records have the known errors."], "members": [{"member": "AlMe3", "note": "1s of C in AlMe3, bonded to 3 H and Al, and to Al of the surface; its sort is unchecked against measurements", "r²SCAN": 288.84, "HSE06": 288.83, "PBEsol": 288.89}, {"member": "AlMe2Cl", "note": "1s of C in AlMe2Cl, bonded to 3 H and Al, and to Al of the surface; its sort is unchecked against measurements", "r²SCAN": 289.3, "HSE06": 289.3, "PBEsol": 289.35}], "agreement": {"margin": 0.1, "all methods": {"on_each_member's_sign": {"agree": 2, "disagree": 0}, "on_each_pair's_order": {"agree": 1, "disagree": 0}}, "HSE06 against r²SCAN": {"on_each_member's_sign": {"agree": 2, "disagree": 0}, "on_each_pair's_order": {"agree": 1, "disagree": 0}, "mean_difference": -0.005, "mean_absolute_difference_as_percent_of_the_mean_size": 0.0, "mean_absolute_difference_in_changes_between_members_as_percent_of_their_mean_size": 2.2}, "PBEsol against r²SCAN": {"on_each_member's_sign": {"agree": 2, "disagree": 0}, "on_each_pair's_order": {"agree": 1, "disagree": 0}, "mean_difference": 0.05, "mean_absolute_difference_as_percent_of_the_mean_size": 0.0, "mean_absolute_difference_in_changes_between_members_as_percent_of_their_mean_size": 0.0}}}, {"quantity": "shift from the substrate's own line, of a surface atom that the species has changed, in eV", "methods_and_checks": ["Plane-wave PAW DFT in VASP 6.6.1, as the difference of total energies with and without a core hole, corrected on a surface for the hole's periodic images. Each functional takes the same structure, which r²SCAN+rVV10 in our DFT code relaxed, mostly from a learned potential's proposal. Each element's binding energies are tied to one measured line, so the functionals' agreement on their size shows little, and it's their changes between members that test them. The runs have a frozen core, and on our test molecules r²SCAN's 2p shifts of Al, Si, P and S were on average 6 to 7% larger than all-electron PySCF's, by up to 0.6 eV, and some metals' were off by as large a share or more. A small shift whose initial- and final-state parts nearly cancel can be off by a larger one. A member with unlike atoms of an element gives the sort that its note names. Unless the quantity names an element, that atom can be of another element from one member to the next, as the one that binds comes first. Outside metals each face has its own zero, its vacuum level, so a change of binding energy between faces includes that of their potentials, and spectra wouldn't show it as it stands. Members can differ in their site and coverage, and their own records have the known errors."], "members": [{"member": "AlMe3", "note": "2p3/2 of surface Al bonded to 3 N, and to C of the species; its sort is unchecked against measurements", "r²SCAN": 0.56, "HSE06": 0.57, "PBEsol": 0.51}, {"member": "AlMe2Cl", "note": "2p3/2 of surface Al bonded to 3 N, and to C of the species; its sort is unchecked against measurements", "r²SCAN": 0.78, "HSE06": 0.8, "PBEsol": 0.72}, {"member": "AlCl3", "note": "2p3/2 of surface Al bonded to 3 N, and to Cl of the species; its sort is unchecked against measurements", "r²SCAN": 0.5, "HSE06": 0.52, "PBEsol": 0.47}], "agreement": {"margin": 0.1, "all methods": {"on_each_member's_sign": {"agree": 3, "disagree": 0}, "on_each_pair's_order": {"agree": 2, "disagree": 0, "too_close_to_tell": 1}}, "HSE06 against r²SCAN": {"on_each_member's_sign": {"agree": 3, "disagree": 0}, "on_each_pair's_order": {"agree": 2, "disagree": 0, "too_close_to_tell": 1}, "mean_difference": 0.0167, "mean_absolute_difference_as_percent_of_the_mean_size": 2.7, "mean_absolute_difference_in_changes_between_members_as_percent_of_their_mean_size": 3.6}, "PBEsol against r²SCAN": {"on_each_member's_sign": {"agree": 3, "disagree": 0}, "on_each_pair's_order": {"agree": 2, "disagree": 0, "too_close_to_tell": 1}, "mean_difference": -0.0467, "mean_absolute_difference_as_percent_of_the_mean_size": 7.6, "mean_absolute_difference_in_changes_between_members_as_percent_of_their_mean_size": 10.7}}}, {"quantity": "Cl 2p3/2 binding energy from the clean face's vacuum level, in eV", "methods_and_checks": ["Plane-wave PAW DFT in VASP 6.6.1, as the difference of total energies with and without a core hole, corrected on a surface for the hole's periodic images. Each functional takes the same structure, which r²SCAN+rVV10 in our DFT code relaxed, mostly from a learned potential's proposal. Each element's binding energies are tied to one measured line, so the functionals' agreement on their size shows little, and it's their changes between members that test them. The runs have a frozen core, and on our test molecules r²SCAN's 2p shifts of Al, Si, P and S were on average 6 to 7% larger than all-electron PySCF's, by up to 0.6 eV, and some metals' were off by as large a share or more. A small shift whose initial- and final-state parts nearly cancel can be off by a larger one. A member with unlike atoms of an element gives the sort that its note names. Unless the quantity names an element, that atom can be of another element from one member to the next, as the one that binds comes first. Outside metals each face has its own zero, its vacuum level, so a change of binding energy between faces includes that of their potentials, and spectra wouldn't show it as it stands. Members can differ in their site and coverage, and their own records have the known errors."], "members": [{"member": "AlMe2Cl", "note": "2p3/2 of Cl in AlMe2Cl, bonded to Al, and to Al of the surface; its sort is unchecked against measurements", "r²SCAN": 204.83, "HSE06": 204.76, "PBEsol": 204.79}, {"member": "AlCl3", "note": "2p3/2 of Cl in AlCl3, bonded to Al, and to Al of the surface; its sort is unchecked against measurements", "r²SCAN": 204.31, "HSE06": 204.23, "PBEsol": 204.31}], "agreement": {"margin": 0.1, "all methods": {"on_each_member's_sign": {"agree": 2, "disagree": 0}, "on_each_pair's_order": {"agree": 1, "disagree": 0}}, "HSE06 against r²SCAN": {"on_each_member's_sign": {"agree": 2, "disagree": 0}, "on_each_pair's_order": {"agree": 1, "disagree": 0}, "mean_difference": -0.075, "mean_absolute_difference_as_percent_of_the_mean_size": 0.0, "mean_absolute_difference_in_changes_between_members_as_percent_of_their_mean_size": 1.9}, "PBEsol against r²SCAN": {"on_each_member's_sign": {"agree": 2, "disagree": 0}, "on_each_pair's_order": {"agree": 1, "disagree": 0}, "mean_difference": -0.02, "mean_absolute_difference_as_percent_of_the_mean_size": 0.0, "mean_absolute_difference_in_changes_between_members_as_percent_of_their_mean_size": 7.7}}}]}